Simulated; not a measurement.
{"formula": "K2NaUTe4", "space_group": "P2/m", "property": "electric field gradients and quadrupole couplings", "method": {"name": "r²SCAN+rVV10", "program": "dft", "known_error": "In our tests on 74 crystals, none a known magnet or with a U, 83 quadrupole couplings lay typically 10% from the measured ones, but small ones can be far off, and in four salts with nearly degenerate d orbitals Fe's Mössbauer splittings were mostly 1.6 to 3 times too large."}, "notes": ["The gradients are for atoms at rest. Vzz is the tensor's principal value of largest size. A coupling is the size of eQVzz/h, for the isotope's tabulated quadrupole moment Q (Stone, IAEA, INDC(NDS)-0833, 2021). A site's number counts its element's sites in the structure's order.", "Spin–orbit coupling is left out, which can move the gradients at and beside U and Te. In our tests it moved some heavy elements' by next to nothing, and Bi's in Bi₂Se₃ by over half.", "The gradients are those of the magnetic state, whose order, uneven filling of the orbitals or slight distortion can give a site a gradient or an asymmetry that the structure's symmetry forbids. Where it makes a site's atoms differ, the largest is given. An NQR line leaves out the hyperfine field of that order, which would split it.", "The remaining notes are on the crystal's structure and ground state.", "A partly filled 5f shell has several states in r²SCAN, and a calculation can end in one that is up to 0.1 eV per atom above the lowest, with another gap and another ranking of the magnetic orders.", "The ground state's moments on uranium are the spins alone, without the orbital moments that spin–orbit coupling brings. The real moments on uranium, and their order, may be quite different, or they may vanish.", "r²SCAN+rVV10 can choose the wrong magnetic order, or give one to a crystal that really has none."], "caution": "The crystal's structure or ground state is in some doubt; see the notes after the results.", "structure": {"cell": {"a": 7.835, "b": 4.571, "c": 8.368, "beta": 107.71}, "sites": [["K", "1a", 0, 0, 0], ["K", "1e", 0.5, 0.5, 0], ["Na", "1f", 0, 0.5, 0.5], ["U", "1g", 0.5, 0, 0.5], ["Te", "2m", 0.2615, 0, 0.7098], ["Te", "2n", 0.2791, 0.5, 0.2932]], "relaxed_in": "r²SCAN+rVV10", "starting_structure": "a calculated one from the Alexandria database"}, "values": {"sites": {"K1": {"Vzz_1e21_V_per_m2": -0.7, "asymmetry": 0.65, "isotope": "39K", "quadrupole_coupling_size_MHz": 1.02, "highest_NQR_line_MHz": 0.546}, "K2": {"Vzz_1e21_V_per_m2": -1.05, "asymmetry": 0.49, "isotope": "39K", "quadrupole_coupling_size_MHz": 1.53, "highest_NQR_line_MHz": 0.795}, "Na": {"Vzz_1e21_V_per_m2": 0.153, "asymmetry": 0.68, "Vzz_axis": "along c", "isotope": "23Na", "quadrupole_coupling_size_MHz": 0.385, "highest_NQR_line_MHz": 0.206}, "U": {"Vzz_1e21_V_per_m2": null}, "Te1": {"Vzz_1e21_V_per_m2": 4.55, "asymmetry": 0.18}, "Te2": {"Vzz_1e21_V_per_m2": -11.7, "asymmetry": 0.19}}}, "ground_state": {"method": "r²SCAN+rVV10", "program": "dft", "energy_above_hull_meV_per_atom": 54, "magnetic_order": "antiferromagnetic"}, "notes_on_the_results": {"notes": ["In 10²¹ V/m², Vzz comes out as −21.9 (asymmetry 0.70) at U. That isn't given as a value, since the f shell may be partly filled, and this calculation can't be relied on for which of its orbitals are filled.", "The remaining notes are on the crystal's structure and ground state.", "In r²SCAN+rVV10, a gap as narrow as this crystal's is often half the real one, or less."]}, "run_times": {"this_property": ["r²SCAN+rVV10 single point with electric field gradients (16 atoms, 64 k-points, spin-polarised): 2.1 min on 16 vCPUs (Intel Xeon)."]}}